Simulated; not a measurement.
{"formula": "NaMnHfS4", "space_group": "Cm", "property": "Bader charges", "method": {"name": "r²SCAN, with Bader's analysis of the density", "program": "our DFT code", "known_error": "In our tests on over 100 crystals, our DFT code's and VASP's mean charges of an element differed by 0.01 e in the median, and by about 0.3 e at most, in perchlorates, where our DFT code's match a calculation with all the electrons."}, "notes": ["Sites are numbered by element in the order of the structure's list, and are given only where an element's atoms differ by 0.05 e or more.", "A Bader charge is not an oxidation state: in a salt it's usually smaller, and in an alloy it also counts how the atoms share the space.", "Our own script averages the atoms' charges, and gives any maximum of the density on a bond between two like atoms of a non-metal or metalloid to those atoms.", "Electrons between the atoms, as in an electride, count as an atom's unless the density has a maximum there.", "The values leave out spin–orbit coupling.", "The remaining notes are on the crystal's structure and ground state.", "r²SCAN can give a metal moments that are too large, or that the real one lacks, and can choose the wrong order."], "caution": "The crystal's structure or ground state is in some doubt; see the notes after the results.", "values": {"mean_charges_e": {"Na": 0.88, "Mn": 1.34, "Hf": 2.26, "S": -1.12}, "charges_of_unlike_sites_e": {"S1": -1.1, "S2": -1.16, "S3": -1.15, "S4": -1.07}, "mean_basin_volumes_Å3": {"Na": 10.0, "Mn": 10.2, "Hf": 12.0, "S": 29.7}}, "structure": {"cell": {"a": 13.861, "b": 3.664, "c": 6.13, "beta": 95.76}, "sites": [["Na", "2a", 0, 0, 0], ["Mn", "2a", 0.2523, 0, 0.1061], ["Hf", "2a", 0.7489, 0, 0.5952], ["S", "2a", 0.148, 0, 0.3996], ["S", "2a", 0.3517, 0, 0.8033], ["S", "2a", 0.649, 0, 0.9153], ["S", "2a", 0.8531, 0, 0.2894]], "relaxed_in": "r²SCAN", "starting_structure": "a calculated one, made by putting other elements into a structure from the Materials Project or the Crystallography Open Database and relaxing it with the learned potential PET-OMat"}, "ground_state": {"method": "r²SCAN", "program": "our DFT code", "energy_above_hull_meV_per_atom": 35, "magnetic_order": "ferromagnetic", "kind_of_order_is_decided_in_this_method": false}, "notes_on_the_results": {"notes": ["The basins leave out 2% of the cell, where the density is under 0.001 electrons per bohr³.", "The remaining notes are on the crystal's structure and ground state.", "The magnetic order is undecided, since the lowest states are too close to rank with confidence.", "The ground state's bands, in r²SCAN, touch or overlap only slightly, and that functional can close a real gap."]}, "run_times": {"this_property": ["Our DFT code, r²SCAN single point with Bader charges (7 atoms, 640 k-points, spin-polarised): 5.2 min on 16 vCPUs (Intel Xeon)."]}}